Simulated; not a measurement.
{"formula": "YAgIn5", "space_group": "P4/mmm", "property": "electric field gradients and quadrupole couplings", "method": {"name": "r²SCAN", "program": "dft", "known_error": "In our tests on 74 crystals, 83 quadrupole couplings of various elements lay typically 10% from the measured ones, and within 25% four times in five, though small ones can be far off."}, "notes": ["The gradients are for atoms at rest. Vzz is the tensor's principal value of largest size. A coupling is the size of eQVzz/h, for the isotope's tabulated quadrupole moment Q (Stone, IAEA, INDC(NDS)-0833, 2021). A site's number counts its element's sites in the structure's order.", "Spin–orbit coupling is left out, which can move the gradients at and beside In. In our tests it moved some heavy elements' by next to nothing, and Bi's in Bi₂Se₃ by over half."], "caution": "Some of these results are doubtful; see the notes after them.", "structure": {"cell": {"a": 4.831, "c": 7.379}, "sites": [["Y", "1a", 0, 0, 0], ["Ag", "1b", 0, 0, 0.5], ["In", "1c", 0.5, 0.5, 0], ["In", "4i", 0, 0.5, 0.2906]], "relaxed_in": "r²SCAN", "starting_structure": "a calculated one from the Alexandria database"}, "values": {"sites": {"Y": {"Vzz_1e21_V_per_m2": -1.6, "asymmetry": 0.0}, "Ag": {"Vzz_1e21_V_per_m2": -0.06, "asymmetry": 0.0}, "In1": {"Vzz_1e21_V_per_m2": 8.13, "asymmetry": 0.0, "Vzz_axis": "along c", "isotope": "115In", "quadrupole_coupling_size_MHz": 152, "highest_NQR_line_MHz": 25.3}, "In2": {"Vzz_1e21_V_per_m2": 13.7, "asymmetry": 0.07, "Vzz_axis": "at right angles to c", "isotope": "115In", "quadrupole_coupling_size_MHz": 256, "highest_NQR_line_MHz": 42.6}}}, "ground_state": {"method": "r²SCAN", "program": "dft", "energy_above_hull_meV_per_atom": 38, "magnetic_order": "none"}, "notes_on_the_results": {"notes": ["By Löwdin's projections, In1's p orbital along the axis of Vzz holds 0.61 electrons, and the two across it 0.73 each on average; In2's p orbital along the axis of Vzz holds 0.53 electrons, and the two across it 0.76 each on average. These counts move charge from anions to cations, so they compare only between sites with like neighbours, and to about 0.03 electron. In our tests such counts followed large changes of a gradient, but not always those of about 10%.", "At Y and Ag, a coarser mesh of k-points may change the gradient by up to a quarter, or by 0.04 × 10²¹ V/m² where it is small."]}, "run_times": {"this_property": ["r²SCAN single point with electric field gradients (7 atoms, 2,268 k-points): 9 s on 16 vCPUs (AMD EPYC).", "r²SCAN single point with electric field gradients (7 atoms, 1,210 k-points): 21 s on 4 vCPUs (AMD EPYC).", "r²SCAN single point (7 atoms, 500 k-points): 18 s on 4 vCPUs (AMD EPYC).", "Together these used 5.0 vCPU-minutes."]}}